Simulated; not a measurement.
{"formula": "Na2LiPt2O6", "space_group": "C2/m", "property": "electric field gradients and quadrupole couplings", "method": {"name": "r²SCAN", "program": "dft", "known_error": "In our tests on 74 crystals, none a known magnet or with a U, 83 quadrupole couplings lay typically 10% from the measured ones, but small ones can be far off, and in four salts with nearly degenerate d orbitals Fe's Mössbauer splittings were mostly 1.6 to 3 times too large."}, "notes": ["The gradients are for atoms at rest. Vzz is the tensor's principal value of largest size. A coupling is the size of eQVzz/h, for the isotope's tabulated quadrupole moment Q (Stone, IAEA, INDC(NDS)-0833, 2021). A site's number counts its element's sites in the structure's order.", "Spin–orbit coupling is left out, which can move the gradients at and beside Pt. In our tests it moved some heavy elements' by next to nothing, and Bi's in Bi₂Se₃ by over half.", "The gradients are those of the magnetic state, whose order, uneven filling of the orbitals or slight distortion can give a site a gradient or an asymmetry that the structure's symmetry forbids. Where it makes a site's atoms differ, the largest is given. An NQR line leaves out the hyperfine field of that order, which would split it.", "The remaining notes are on the crystal's structure and ground state.", "Without a U, r²SCAN can turn an insulating oxide or halide with moments into a metal.", "r²SCAN can give a metal moments that are too large, or that the real one lacks, and can choose the wrong order."], "caution": "Some of these results are doubtful; see the notes after them.", "structure": {"cell": {"a": 5.19, "b": 9.286, "c": 5.573, "beta": 106.67}, "sites": [["Na", "4g", 0, 0.1578, 0], ["Li", "2c", 0, 0, 0.5], ["Pt", "4h", 0, 0.3365, 0.5], ["O", "4i", 0.2862, 0, 0.3037], ["O", "8j", 0.2332, 0.1794, 0.697]], "relaxed_in": "r²SCAN", "starting_structure": "a calculated one from the Alexandria database"}, "values": {"sites": {"Na": {"Vzz_1e21_V_per_m2": -0.72, "asymmetry": 0.52, "Vzz_axis": "at 46° to its shortest bond (to O)", "isotope": "23Na", "quadrupole_coupling_size_MHz": 1.82, "highest_NQR_line_MHz": 0.949}, "Li": {"Vzz_1e21_V_per_m2": 0.04, "asymmetry": 0.39, "isotope": "7Li", "quadrupole_coupling_size_MHz": 0.04, "highest_NQR_line_MHz": 0.02}, "Pt": {"Vzz_1e21_V_per_m2": null}, "O1": {"Vzz_1e21_V_per_m2": -10.4, "asymmetry": 0.57, "isotope": "17O", "quadrupole_coupling_size_MHz": 6.47, "highest_NQR_line_MHz": 1.84}, "O2": {"Vzz_1e21_V_per_m2": -12.8, "asymmetry": 0.48, "isotope": "17O", "quadrupole_coupling_size_MHz": 7.94, "highest_NQR_line_MHz": 2.29}}}, "ground_state": {"method": "r²SCAN", "program": "dft", "energy_above_hull_meV_per_atom": 26, "magnetic_order": "ferromagnetic", "kind_of_order_is_decided_in_this_method": false}, "notes_on_the_results": {"notes": ["In 10²¹ V/m², Vzz comes out as +5.33 (asymmetry 0.52) at Pt. That isn't given as a value, since it's what is left of large parts that cancel, on which our codes have disagreed.", "At Li, O1 and O2, a coarser mesh of k-points may change the gradient by up to a quarter, or by 0.04 × 10²¹ V/m² where it is small.", "The remaining notes are on the crystal's structure and ground state.", "The magnetic order is undecided, since the lowest states are too close to rank with confidence.", "The ground state's Fermi level lies about 0.5 eV below a gap of about 2.0 eV, with 1 hole between them for every 11 atoms.", "The moments vanish in a run with spin–orbit coupling, so the magnetic order that is given may exist only without it."]}, "run_times": {"this_property": ["r²SCAN single point with electric field gradients, 2 runs (11 atoms, spin-polarised): 51 s (800 k-points) and 79 s (1,470 k-points) on 16 vCPUs (Intel Xeon)."]}}